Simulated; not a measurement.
{"title": "HCl breaking its H–Cl bond, on bare TaC(100)", "sort": "an etchant's dissociation", "process": "chemical etching, by neutral molecules or atoms in a vacuum, with no ions, light or solvent", "equation": "the surface + HCl(g) → Cl (on 1 Ta) + H (on 1 C)", "notation": "A star marks an atom that is bound to the rest of the solid, a dot a dangling bond, and (g) one molecule or atom in the gas.", "surface": "bare TaC(100).", "molecules": ["HCl, hydrogen chloride"], "series": [{"series": "A molecule breaks one of its bonds on a bare surface (the surface: bare TaC(100))", "what_changes": "the etchant", "here": "HCl"}, {"series": "A molecule breaks one of its bonds on a bare surface (the etchant: HCl)", "what_changes": "the surface and its site", "here": "bare TaC(100)"}], "method": {"slab": "The slab was cut from the bulk crystal, with 4 atomic layers. The lowest 2 are held at the bulk's places. For this record DFT relaxed all but the 52 held atoms of the slab's 104 (Ta₅₂C₅₂), in a periodic cell of 11.35 by 11.35 Å at 90° (1.29 nm²) that is 22.5 Å high.", "dft": "Plane-wave PAW DFT, with a cutoff of 510 eV (around which the plane waves fade out), a 4×4 mesh of k-points shifted from Γ by 0.5 and 0.5 of a step, Gaussian smearing of 0.2 eV and a dipole correction. Each gas is one molecule in a box, at the same cutoff. Structures were converged on r²SCAN+rVV10's own forces, to 0.03 eV/Å unless a doubt says otherwise, by our optimiser, in which a learned potential only chooses the next point. Each energy is then a single point with a search for lower electronic states, magnetic ones included. The values in rev-vdW-DF2 and RPBE are such single points on r²SCAN+rVV10's structures, and not those methods' own minima or saddles. RPBE has no dispersion term, so can put a state that dispersion binds, as it does a large adsorbed molecule, far too high.", "search": "Paths were searched with the potential PET-MAD (PET-MAD-S 1.6, learned from r²SCAN without spin), with D3(BJ) added. From 2 choices of reacting atoms it relaxed 80 poses with the bonds half made, tried to climb from 1 of them to saddles, and drove the bonds from 10 other starts, and found 10 paths, repeats included. The choices were of these sorts: with Cl drawn to Ta and H to C; with Cl drawn to Ta and H to Ta. One of the lowest paths was then tried in DFT. A lower path, or another reaction altogether, may exist. Any barrier between the gas and the path's start wasn't searched for in DFT. Beside those counts, a second search from 22 new starts, with another learned potential, offered DFT one further path. The lowest product was sought from poses of the whole gas, and then by 371 relaxations in another learned potential, with the fragments set down at random sites or as in like cases' products. DFT relaxed 3 of the forms that those searches gave. The times that are listed leave out those searches' runs on the potentials.", "zero_point_terms": "They are harmonic, from the vibrations of 12 atoms at and around the reacting bonds, with all the others held."}, "known_errors": ["This sort of step hasn't been checked against measurements. Where 17 saddles from the same search were set against experiments, mostly for small molecules on silicon and metals, r²SCAN+rVV10's energy from the gas was off by 0.38 eV on average (70% of their mean size), and too low in 16. In a related check of 14 measured bonds of H, O, Cl and I atoms to metals, r²SCAN+rVV10 overbound by a mean 12% (28% in the four with a halogen), where RPBE erred by 5%.", "In a random 44 steps with a whole barrier, a harder search from another seed moved that by a mean 0.04 eV (3%), and lowered no highest saddle by over 0.05 eV, but in two it found only a barrier 0.3 or 0.5 eV (5 or 48%) higher. Of eight with a partial or stray path, it lowered one by 1.05 eV (75% of those barriers' mean). Of 11 with no barrier, it gave a saddle in one. ", "Energies are electronic ones, extrapolated to no smearing, with no zero-point, thermal or entropy terms and no spin–orbit coupling. They hold for this slab and coverage, and the slab's size wasn't varied for this case."], "doubts": ["Some of these results are doubtful; see the notes after them."], "reacting_bonds": {"mechanism_searched": "One H–Cl bond parts. The halves were drawn towards open atoms of the surface, but are free to end anywhere, or to part further.", "site_and_mechanism": "with Cl drawn to Ta and H to C", "bonds_to_break": ["Cl105–H106"], "pairs_that_the_search_drew_together": ["Ta79–Cl105", "C92–H106"]}, "outcome": "No barrier was found along this path. DFT followed it downhill to the reacted state. It starts 0.24 eV below the reactants apart, with the gas's nearest atom 2.7 Å from one of the surface's. The lowest product found is Cl (on 1 Ta) + H (on 1 Ta).", "values": [{"quantity": "barrier from the path's start to its end", "definition": "No saddle was found, in r²SCAN+rVV10. The other methods didn't test that.", "eV": {"r²SCAN+rVV10": 0.0}}, {"quantity": "reaction energy", "definition": "The energy of the path's end less that of the reactants apart. It's negative where the step releases energy. The product is the minimum in which this path ends, and may not be the lowest.", "eV": {"r²SCAN+rVV10": -1.42, "rev-vdW-DF2": -1.22, "RPBE": -0.77}, "agreement": "The slab's 2 methods with dispersion agree on the sign, and span 0.20 eV, or 14% of r²SCAN+rVV10's value. RPBE, without dispersion, has the same sign as r²SCAN+rVV10.", "zero_point_term_to_add_eV": {"r²SCAN+rVV10": 0.05}}, {"quantity": "reaction energy to the lowest product found", "definition": "The energy of the same bond's splitting, to the lowest product of a separate search over sites and conformers, which a learned potential proposed and DFT relaxed. No path to that product was calculated. This case's series take this value. In it Cl105 is bonded to Ta87; H106 is bonded to Ta89.", "eV": {"r²SCAN+rVV10": -1.91, "rev-vdW-DF2": -1.64, "RPBE": -1.26}, "agreement": "The slab's 2 methods with dispersion agree on the sign, and span 0.27 eV, or 14% of r²SCAN+rVV10's value. RPBE, without dispersion, has the same sign as r²SCAN+rVV10."}], "states": {"about": "All of these are r²SCAN+rVV10's, unless a key names another method. An atom's number is its place in the cell, and a bonded neighbour is any atom within about 1.3 times the sum of the covalent radii, which at a saddle can be a mere contact. Energies count from the surface before the step, with any arriving gas far away. Stiff vibrations are the harmonic ones above 1300 cm⁻¹, of the atoms around the reacting bonds alone. Where a molecule has no bound empty level, its LUMO is a state of its box. A d band's centre is taken from 10 eV below the Fermi level to 5 eV above. The dipole is the whole cell's, and is positive where its positive end is on top.", "in_order": [{"state": "the surface before the step", "is": "a minimum", "bonded_neighbours_Å": {"Ta79": "C66 2.07, C104 2.23, C101 2.23, C92 2.23, C102 2.23", "C92": "Ta80 2.23, Ta83 2.23, Ta84 2.23, Ta79 2.23, Ta58 2.33"}, "bader_charges_e": {"Ta79": 1.97, "C92": -1.88}, "work_function_eV": 3.61, "d_band_centres_from_the_fermi_level_eV": {"Ta79": 0.15}, "dipole_e_Å": -0.22}, {"state": "the arriving gas", "is": "a molecule of HCl", "lengths_Å": {"Cl105–H106": 1.28}, "stiff_vibrations_per_cm": [2972], "bonded_neighbours_Å": {"Cl105": "H106 1.28", "H106": "Cl105 1.28"}, "bader_charges_e": {"Cl105": -0.29, "H106": 0.29}, "homo_lumo_gap_eV": {"r²SCAN+rVV10": 7.77}}, {"state": "the path's start", "is": "no minimum, but the point from which DFT's free relaxation began, as the potential's search placed it", "energy_eV": -0.24, "lengths_Å": {"Cl105–H106": 1.29, "Ta79–Cl105": 4.39, "C92–H106": 2.7}}, {"state": "the path's end", "is": "a minimum", "energy_eV": -1.42, "lengths_Å": {"Cl105–H106": 2.47, "Ta79–Cl105": 2.44, "C92–H106": 1.11}, "stiff_vibrations_per_cm": [2862], "bonded_neighbours_Å": {"Ta79": "C101 2.13, C66 2.24, C102 2.24, C104 2.24, C92 2.37, Cl105 2.44", "C92": "H106 1.11, Ta84 2.28, Ta80 2.32, Ta83 2.32, Ta58 2.36, Ta79 2.37", "Cl105": "Ta79 2.44", "H106": "C92 1.11"}, "bader_charges_e": {"Ta79": 2.17, "C92": -1.64, "Cl105": -0.69, "H106": 0.09, "sum over the atoms from the gas": -0.6}, "work_function_eV": 4.13, "dipole_e_Å": -0.6}]}, "structures": {"about": "Positions in Å of the reacting groups and the atoms that hold them, with the vacuum along +z. The minima and saddles are r²SCAN+rVV10's. The slab is periodic in its plane, so two bonded atoms may be printed a cell apart.", "the path's start": "Ta58 11.79 9.17 10.41; C66 9.61 8.73 10.48; Ta79 9.60 8.73 12.55; Ta80 11.35 11.36 12.55; Ta83 12.23 6.99 12.55; Ta84 13.98 9.61 12.55; C92 11.79 9.17 12.75; C101 7.42 8.30 12.72; C102 9.17 10.92 12.72; C104 10.04 6.55 12.72; Cl105 11.14 8.98 16.66; H106 11.54 9.10 15.44", "the path's end": "Ta58 11.76 9.16 10.43; C66 9.61 8.74 10.49; Ta79 9.50 8.72 12.73; Ta80 11.35 11.43 12.53; Ta83 12.24 6.91 12.53; Ta84 14.05 9.62 12.52; C92 11.83 9.18 12.79; C101 7.41 8.29 12.70; C102 9.17 10.93 12.68; C104 10.04 6.54 12.68; Cl105 9.60 8.73 15.16; H106 11.67 9.15 13.89"}, "notes_on_the_results": {"doubts": ["The program warned of the electronic state or energy of the path's start (density in vacuum)."]}, "run_times": ["search for the step's paths with the learned potential PET-MAD and D3(BJ) (106 atoms): 335 s on 16 vCPUs (AMD EPYC).", "starts for a second search with the learned potential PET-MAD and D3(BJ) (106 atoms): 244 s on 8 vCPUs (AMD EPYC).", "searches for saddles and their ends with a learned potential, and not DFT (106 atoms): 11 s on one shared H100.", "single points on a second search's paths with the learned potential PET-MAD and D3(BJ) (106 atoms): 40 s on 4 vCPUs (AMD EPYC).", "r²SCAN+rVV10 relaxation, with the learned potential PET-MAD choosing the steps, 6 runs (104 to 106 atoms): 601 to 2,305 s each on 16 vCPUs (AMD EPYC, AMD EPYC 9755, Intel Xeon, Intel Xeon 6975P-C).", "a run of the DFT code that needed more memory, 14 runs (104 to 106 atoms): 230 to 1,051 s each on 16 vCPUs (AMD EPYC, AMD EPYC 9755, Intel Xeon, Intel Xeon 6975P-C).", "r²SCAN+rVV10 single point, with a search for lower electronic states, 8 runs (104 to 106 atoms): 636 to 3,035 s each on 32 vCPUs (AMD EPYC, AMD EPYC 9755, Intel Xeon, Intel Xeon Platinum 8488C).", "r²SCAN+rVV10 relaxation of a molecule in the DFT code, with the learned potential PET-MAD choosing the steps (2 atoms): 11 s on 8 vCPUs (AMD EPYC).", "r²SCAN+rVV10 single point of a molecule in the DFT code, with a search for lower electronic states (2 atoms): 14 s on 8 vCPUs (AMD EPYC).", "r²SCAN+rVV10 search for saddles and their ends in the DFT code, with the learned potential PET-MAD choosing the steps (106 atoms): 2,465 s on 16 vCPUs (Intel Xeon).", "rev-vdW-DF2 single point, with a search for lower electronic states, 3 runs (104 to 106 atoms): 652 to 1,181 s each on 32 vCPUs (AMD EPYC 9755, Intel Xeon).", "RPBE single point, with a search for lower electronic states, 3 runs (104 to 106 atoms): 1,004 to 1,204 s each on 32 vCPUs (AMD EPYC 9755).", "rev-vdW-DF2 single point of a molecule in the DFT code, with a search for lower electronic states (2 atoms): 8 s on 8 vCPUs (AMD EPYC).", "RPBE single point of a molecule in the DFT code, with a search for lower electronic states (2 atoms): 5 s on 8 vCPUs (AMD EPYC).", "r²SCAN+rVV10 force constants by finite differences in the DFT code, 2 runs (104 to 106 atoms): 14,439 to 14,545 s each on 16 vCPUs (Intel Xeon).", "r²SCAN+rVV10 force constants by finite differences in the DFT code (2 atoms): 21 s on 8 vCPUs (AMD EPYC)."]}